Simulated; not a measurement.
{"formula": "CePtBi", "space_group": "F-43m", "property": "orbital make-up of the electronic states", "method": {"name": "r²SCAN+rVV10, with Löwdin's projections of the states", "program": "our DFT code", "known_error": "In our tests on 61 crystals, our DFT code and VASP agreed within 0.05 eV on a centre and 1 point on a share nine times in ten, but another choice of orbitals often changes a share by 10 to 60% of itself, and typically moves a centre by 0.1 eV, or by 0.3 for an early metal's d and 0.7 for a metal's p."}, "notes": ["Our DFT code projects the states on free atoms' orbitals, made orthogonal by Löwdin's method, and our own script averages over energy, so counts and shares are approximate.", "A shell's centre is the mean energy of the middle 80% of its filled states, over all its element's atoms, and its marks are the means around their 10% and 90% points. Its count includes its share of the bonds, so a formally empty shell has one too.", "Energies are from the valence-band top, and states are counted down to −12 eV, or −17 for Ce 5d, Bi 6s and Bi 6p. A shell may have gaps between its marks, so its centre is a mean and needn't be a level. Weight in a distant band can pull a mark far out, and the centre too.", "The shares of the highest filled and the lowest empty state are means over any states that are degenerate with them. Those within 0.3 eV can differ, since a flatter band nearby can outweigh that state.", "The rest of the states lies in shells that aren't named, such as most elements' outer s, or in no orbital, as between the atoms. Most metals' empty p shells aren't projected on, so their neighbours' counts and shares take in part of that weight.", "The d shell of Ce is wide enough to take in part of the neighbours' states, so its weight in the filled states can be too high.", "The remaining notes are on the crystal's structure and ground state.", "r²SCAN leaves the 4f electron of trivalent Ce at the Fermi level, which can make an insulator a metal. A partly filled 4f shell has several states in r²SCAN, and a calculation can end in one that is up to 0.1 eV per atom above the lowest.", "The ground state's two gaps alone don't show whether spin–orbit coupling has inverted the bands.", "r²SCAN+rVV10 can choose the wrong magnetic order, or give one to a crystal that really has none."], "caution": "The crystal's structure or ground state is in some doubt; see the notes after the results.", "values": {"filled_shells": {"Ce 5d": {"electrons_per_atom": 2.2, "centre_eV": -2.78, "lower_mark_eV": null, "upper_mark_eV": -0.9}, "Ce 4f": {"electrons_per_atom": 1.2, "centre_eV": -0.37, "lower_mark_eV": -2.6, "upper_mark_eV": -0.1}, "Pt 5d": {"electrons_per_atom": 8.9, "centre_eV": -3.5, "lower_mark_eV": -4.5, "upper_mark_eV": -2.1}, "Bi 6s": {"electrons_per_atom": 1.6, "centre_eV": -11.35, "lower_mark_eV": -11.6, "upper_mark_eV": -7.9}, "Bi 6p": {"electrons_per_atom": 3.4, "centre_eV": -2.92, "lower_mark_eV": -5.0, "upper_mark_eV": -1.0}}, "shares_within_0.3_eV_of_the_valence_band_top_percent": {"Ce 4f": 90, "Bi 6p": 3, "Ce 5d": 2, "Pt 5d": 2, "the rest": 2}, "shares_within_0.3_eV_of_the_conduction_band_bottom_percent": {"Ce 4f": 36, "Ce 5d": 20, "Bi 6s": 11, "Bi 6p": 7, "Pt 5d": 4, "the rest": 21}, "shares_of_the_highest_filled_state_percent": {"Ce 4f": 96, "Pt 5d": 3, "the rest": 1}, "shares_of_the_lowest_empty_state_percent": {"Ce 4f": 68, "Bi 6s": 12, "Pt 5d": 1, "the rest": 18}}, "structure": {"cell": {"a": 6.831}, "sites": [["Ce", "4a", 0, 0, 0], ["Pt", "4c", 0.25, 0.25, 0.25], ["Bi", "4b", 0.5, 0.5, 0.5]], "relaxed_in": "r²SCAN+rVV10", "starting_structure": "a calculated one from the Materials Project"}, "ground_state": {"method": "r²SCAN+rVV10", "program": "our DFT code", "energy_above_hull_meV_per_atom": 0, "magnetic_order": "antiferromagnetic"}, "notes_on_the_results": {"notes": ["Part of Ce 5d lies far down, among the s bands, which pull its lower mark down to −6.9 eV, so that isn't given as a value.", "These states are calculated without spin–orbit coupling, which would split Bi 6p, Ce 4f and Pt 5d, and could mix or swap the make-up of the band edges.", "The remaining notes are on the crystal's structure and ground state.", "In our tests on intermetallic compounds and pnictides of trivalent Ce, HSE06 closed so narrow a gap in about half, and widened it in most others. So the gap in r²SCAN+rVV10 can be too wide as well as too narrow, and the crystal may be a metal."]}, "run_times": {"this_property": ["Our DFT code, r²SCAN+rVV10 single point with density of states (6 atoms, 180 k-points, 1,152-point k-mesh for the density of states, spin-polarised): 25 s on 16 vCPUs (AMD EPYC)."]}}